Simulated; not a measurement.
{"formula": "Sc6In2CO", "space_group": "Fm-3m", "property": "plasma frequency and Fermi velocity", "method": {"name": "r²SCAN", "program": "The DFT code and BoltzTraP2 26.3.1", "known_error": "In our tests on 28 metals, its plasma frequencies missed the measured ones by 13% in the median and were mostly too high, most of all in the magnets Fe and FeSn, at 1.7 and 2.6 times the measured."}, "notes": ["BoltzTraP2 interpolated the bands from 56 irreducible k-points. The sums over the Fermi surface are at 300 K, without spin–orbit coupling. The plasma frequency is Drude's, unscreened. All electrons are taken to have one mean free path λ, which isn't calculated. Correlations that make electrons heavier are left out."], "structure": {"cell": {"a": 8.973}, "sites": [["Sc", "24e", 0.2485, 0, 0], ["In", "8c", 0.25, 0.25, 0.25], ["C", "4a", 0, 0, 0], ["O", "4b", 0.5, 0.5, 0.5]], "relaxed_in": "r²SCAN", "starting_structure": "a calculated one from the Alexandria database"}, "values": {"plasma_frequency_eV": 2.91, "rms_fermi_velocity_1e5_m_per_s": 3.5, "resistivity_times_mean_free_path_1e-16_ohm_m2": 20.3}, "ground_state": {"method": "r²SCAN", "program": "dft", "energy_above_hull_meV_per_atom": 0, "magnetic_order": "none"}, "notes_on_the_results": {"notes": ["On their own k-mesh, these sums have 0.48 states per eV and atom at the Fermi level."]}, "run_times": {"this_property": ["r²SCAN single point with band energies, 2 runs (10 atoms, 6×6×6 k-mesh): 11 s (bands at 22 k-points) and 14 s (bands at 56 k-points) on 4 vCPUs (AMD EPYC).", "r²SCAN single point with band energies (10 atoms, 6×6×6 k-mesh, bands at 320 k-points): 13 s on 16 vCPUs (AMD EPYC).", "BoltzTraP2, band interpolation and Boltzmann transport, 2 runs (10 atoms, 5 bands): 3 s (22 irreducible k-points) and 3 s (56 irreducible k-points) on 4 vCPUs (AMD EPYC).", "Together these used 5.5 vCPU-minutes."]}}